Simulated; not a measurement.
{"formula": "Nb3In", "space_group": "Pm-3n", "property": "pair of antisites", "of": {"defect": "In and Nb on each other's sites", "charge": 0}, "method": {"name": "r²SCAN supercell, relaxed in a fixed cell", "program": "dft", "known_error": "It wasn't checked against measurement; in seven tests a larger cell changed it by up to 0.34 eV, and may change it by more where the two atoms aren't neighbours or leave their sites."}, "notes": ["The remaining notes are on the crystal's structure and ground state.", "A real form can lie above another if it is made at high pressure or temperature. DFT can also misrank two forms, as r²SCAN puts rutile above anatase, and hcp Co above bcc."], "structure": {"cell": {"a": 5.306}, "sites": [["Nb", "6c", 0.25, 0, 0.5], ["In", "2a", 0, 0, 0]], "relaxed_in": "r²SCAN", "starting_structure": "a measured one from the Crystallography Open Database"}, "values": {"energy_to_exchange_two_nearby_atoms_eV": null}, "ground_state": {"method": "r²SCAN", "program": "dft", "energy_above_hull_meV_per_atom": 33, "magnetic_order": "none"}, "notes_on_the_results": {"notes": ["Its energy isn't settled. The crystal itself has a lower form, into which the defect lets it relax. With both atoms back on their own sites, the supercell of 64 atoms relaxes to 4 meV per atom under the crystal, or 0.23 eV in all. There Nb has moved furthest, by 0.16 Å, and to within 0.1 Å the space group is Pbcm. In a metal, so small a gain may come from the sampling of k-points. In a supercell of 64 atoms that repeats every 10.6 Å, the calculation gave −0.34 eV for the exchange of In–Nb (2.97 Å). The swap is set against the supercell relaxed without it, which lies 0.23 eV under the undistorted crystal. A lone swap's energy in this crystal may be very different, so nothing here counts as a value. A learned potential (PET-OMat) gave DFT its first guess.", "The remaining notes are on the crystal's structure and ground state.", "The crystal lies 33 meV per atom above another structure of this formula, one from Alexandria in space group P4/mmm."]}, "run_times": {"this_property": ["The learned potential PET-OMat, relaxations of a supercell with an antisite pair (64 atoms, 1 defect position): 27 s on 16 vCPUs (AMD EPYC).", "r²SCAN relaxation in a fixed cell, 2 runs (64 atoms, 3×3×3 k-mesh): 11 min (8 steps) and 17 min (10 steps) on 16 vCPUs (AMD EPYC).", "r²SCAN single point, 4 runs (64 atoms): from 4.6 min (3×3×3 k-mesh, spin-polarised) to 14 min (128 k-points) on 16 vCPUs (AMD EPYC), summing to 31 min.", "r²SCAN single point, 2 runs (8 atoms): 3 s (6×6×6 k-mesh) and 7 s (1,024 k-points) on 4 vCPUs (AMD EPYC).", "Together these used 16 vCPU-hours.", "Its runs, timed or not, include those on the perfect crystal."]}}